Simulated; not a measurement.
{"formula": "K4CaMn3F12", "space_group": "Im-3m", "property": "effective masses", "method": {"name": "r²SCAN+U without spin–orbit coupling or phonons, as the bare bands' conductivity masses, averaged over each edge's carriers at 300 K", "program": "The DFT code and BoltzTraP2 26.3.1"}, "notes": ["The distance to the next band is the least at one k-point, among the states within 0.1 eV of the edge.", "The moments are held in their order, which a real crystal may have lost at 300 K. Another order, even of nearly the same energy, can halve or double a heavy mass.", "The calculated cell is nearly 8 copies of a smaller one. That folds the bands, so the next band can be the same one, brought from another wavevector.", "These masses can depend strongly on the U, and with the same U two codes differed by a quarter in one of our tests. Real carriers in such a crystal may hop as small polarons, which are left out.", "The remaining notes are on the crystal's structure and ground state.", "In our tests on five chlorides and bromides, the gap in r²SCAN with a U was up to 1.5 eV too narrow. We have tested no fluoride, whose gap may be several eV too narrow.", "r²SCAN+U can choose the wrong magnetic order, or give one to a crystal that really has none."], "caution": "Some of these results are doubtful; see the notes after them.", "structure": {"cell": {"a": 8.5}, "sites": [["K", "8c", 0.25, 0.25, 0.25], ["Ca", "2a", 0, 0, 0], ["Mn", "6b", 0, 0.5, 0.5], ["F", "12d", 0.25, 0, 0.5], ["F", "12e", 0.2572, 0, 0]], "relaxed_in": "r²SCAN+U (U = 1.7 eV on Mn)", "starting_structure": "a calculated one from the Alexandria database"}, "values": {"electron_mass_mₑ": 0.54, "electron_density_of_states_mass_mₑ": 0.54, "effective_density_of_conduction_states_at_300_K_per_cm3": 1e+19, "distance_to_the_next_conduction_band_of_its_spin_eV": 1.57, "hole_mass_mₑ": 6.4, "hole_density_of_states_mass_mₑ": 12, "effective_density_of_valence_states_at_300_K_per_cm3": 1e+21, "distance_to_the_next_valence_band_of_its_spin_eV": 0.0}, "ground_state": {"method": "r²SCAN+U", "program": "dft", "energy_above_hull_meV_per_atom": 12, "magnetic_order": "antiferromagnetic"}, "notes_on_the_results": {"notes": ["Three bands of one spin meet at the valence top, to within 5 meV."], "on_the_method": {"known_error": "We have no test on magnets or on bands as narrow as its holes', whose masses depend strongly on the functional and the U, and whose real carriers often hop as small polarons."}}, "run_times": {"this_property": ["r²SCAN+U single point with band energies, 5 runs (40 atoms, 54 k-points, spin-polarised): from 38 s (bands at 10 k-points) to 6.5 min (bands at 320 k-points) on 16 vCPUs (Intel Xeon), summing to 14 min.", "BoltzTraP2, band interpolation and Boltzmann transport (40 atoms, 14 bands, 77 irreducible k-points): 4 s on 4 vCPUs (AMD EPYC).", "Together these used 3.7 vCPU-hours."]}}